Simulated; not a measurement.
{"formula": "V6MnRu", "space_group": "Amm2", "property": "plasma frequency and Fermi velocity", "method": {"name": "r²SCAN", "program": "The DFT code and BoltzTraP2 26.3.1", "known_error": "In our tests on 28 metals, its plasma frequencies missed the measured ones by 13% in the median and were mostly too high, most of all in the magnets Fe and FeSn, at 1.7 and 2.6 times the measured."}, "notes": ["BoltzTraP2 interpolated the bands from 822 irreducible k-points. The sums over the Fermi surface are at 300 K, without spin–orbit coupling. The plasma frequency is Drude's, unscreened. All electrons are taken to have one mean free path λ, which isn't calculated. Correlations that make electrons heavier are left out.", "These are the figures of the magnetic order that is given, and can change much with that order.", "The remaining notes are on the crystal's structure and ground state.", "r²SCAN can give a metal moments that are too large, or that the real one lacks, and can choose the wrong order."], "values": {"plasma_frequency_eV": 5.12, "rms_fermi_velocity_1e5_m_per_s": 4.19, "resistivity_times_mean_free_path_1e-16_ohm_m2": 8.79, "lowest_plasma_frequency_eV": 4.81, "highest_plasma_frequency_eV": 5.7, "resistivity_times_mean_free_path_along_best_axis_1e-16_ohm_m2": 7.25, "resistivity_times_mean_free_path_along_worst_axis_1e-16_ohm_m2": 9.9, "spin_polarisation_of_current_percent": -17}, "structure": {"cell": {"a": 4.175, "b": 5.937, "c": 8.308}, "sites": [["V", "2a", 0, 0, 0], ["V", "2b", 0.5, 0, 0.244], ["V", "4d", 0, 0.2474, 0.2461], ["V", "4e", 0.5, 0.2476, 0.4959], ["Mn", "2a", 0, 0, 0.4933], ["Ru", "2b", 0.5, 0, 0.7456]], "relaxed_in": "r²SCAN", "starting_structure": "a calculated one from the Alexandria database"}, "ground_state": {"method": "r²SCAN", "program": "dft", "energy_above_hull_meV_per_atom": 41, "magnetic_order": "ferrimagnetic"}, "notes_on_the_results": {"notes": ["The plasma frequency is 5.70 eV along b, 4.81 along c and 4.81 along a, with a root mean square of 5.12.", "The resistivity times λ is 7.25 × 10⁻¹⁶ Ω m² along b, 9.77 along c and 9.90 along a, with a harmonic mean of 8.79.", "The mean plasma frequency is 3.30 eV for the majority spin and 3.92 eV for the minority spin, which add in squares. In these sums the two spins have 0.37 and 0.37 states per eV and atom, with root-mean-square velocities of 3.83 and 4.52 × 10⁵ m/s. With one relaxation time, the current's spin polarisation is 17%, in favour of the minority spin."]}, "run_times": {"this_property": ["r²SCAN single point with band energies, 6 runs (8 atoms, 864 k-points, spin-polarised): from 26 s (bands at 128 k-points) to 43 s (bands at 411 k-points) on 16 vCPUs (AMD EPYC), summing to 3.9 min.", "BoltzTraP2, band interpolation and Boltzmann transport, 3 runs (8 atoms, 20 bands): from 10 s (128 irreducible k-points) to 14 s (822 irreducible k-points) on 4 vCPUs (AMD EPYC), summing to 34 s.", "Together these used 64 vCPU-minutes."]}}